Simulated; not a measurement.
{"formula": "GdCd", "space_group": "Pm-3m", "property": "phonon-limited electrical resistivity", "method": {"name": "Harmonic phonons and their coupling to each spin's electrons by linear response in PBEsol, without spin–orbit coupling, and then the Boltzmann equation with the spins held in the ground state's order, whose result our own script scales to the converged plasma energies", "program": "dft", "known_error": "It leaves out magnons and disorder of the spins, and in our tests it gave 0.24 to 0.79 times the measured resistivities of seven magnets that are ordered at 300 K, and Fe's current a polarisation of 21%, against 77% measured in a film (arXiv:2412.20531), but no crystal in those tests has f electrons among its bands. Those tests had a wider smearing, of Methfessel and Paxton's kind, than this run, whose Gaussian of 0.05 eV we haven't tested against measurements."}, "notes": ["The mesh of phonons stands for a supercell 13 Å wide.", "The current is shared between the spins by Ziman's formula, as if only phonons scattered, and no collision flipped a spin.", "Magnons and disorder of the spins are left out. They add to the resistivity and mix the two spins' currents, the more so the nearer the ordering temperature is, which isn't calculated here. PBEsol treats the f electrons of Gd as ordinary band electrons, which is wrong where they are nearly localised.", "A magnet's phonons are interpolated plainly, with no correction from the mesh for the Fermi surface, which can put λ a fifth or more off.", "These numbers are for spins that are held in order, which can itself make directions differ. If the real crystal orders only below 300 K, or not at all, then at 300 K its current isn't polarised, and any disordered moments may scatter more than the phonons do.", "It's in PBEsol since we don't run r²SCAN's linear response on magnets.", "The remaining notes are on the crystal's structure and ground state.", "r²SCAN can choose the wrong magnetic order in a metal."], "caution": "Some of these results are doubtful; see the notes after them.", "values": {"resistivity_300K_microohm_cm": 33, "current_weighted_mean_free_path_300K_nm": 5.4, "currents_spin_polarisation_towards_the_majority_percent": -38, "carriers_by_spin": {"majority": {"plasma_energy_eV": 2.4, "states_at_fermi_level_per_eV_per_atom": 0.6, "electron_phonon_coupling_lambda": 0.47, "transport_electron_phonon_coupling": 0.54}, "minority": {"plasma_energy_eV": 2.9, "states_at_fermi_level_per_eV_per_atom": 0.48, "electron_phonon_coupling_lambda": 0.28, "transport_electron_phonon_coupling": 0.36}}}, "structure": {"cell": {"a": 3.758}, "sites": [["Gd", "1a", 0, 0, 0], ["Cd", "1b", 0.5, 0.5, 0.5]], "relaxed_in": "r²SCAN", "starting_structure": "a calculated one from the Materials Project"}, "measured": ["The measured Curie temperature is 262 K, by magnetisation measurements (Sekizawa and Yasukochi, Journal of the Physical Society of Japan, 1966)."], "ground_state": {"method": "r²SCAN", "program": "dft", "energy_above_hull_meV_per_atom": 0, "magnetic_order": "ferromagnetic"}, "notes_on_the_results": {"notes": ["The values aren't for the structure given, but for the one to which it relaxes again in PBEsol, where its volume is 3.5% smaller. The moments within its atoms' spheres are 3% below the ground state's, and its net moment is 7.56 μB per formula unit, against the ground state's 7.86.", "Any mean free path isn't scaled to the converged plasma energies, and its convergence wasn't checked. With an eighth of the points on the mesh for the Fermi surface, the resistivity differs by 1%. For any spin that carries much of the current, the full mesh's density of states is within 3% of the converged one. The phonons' own mesh wasn't refined."]}, "run_times": {"this_property": ["PBEsol single point (2 atoms, 256 k-points, spin-polarised): 5 s on 4 vCPUs (AMD EPYC).", "PBEsol relaxation, 2 runs (2 atoms, spin-polarised): 13 s (13×13×13 k-mesh, 5 steps) and 17 s (4,394 k-points, 4 steps) on 4 vCPUs (AMD EPYC).", "PBEsol DFPT electron–phonon coupling with its ground state and Boltzmann resistivity (2 atoms, 4,000 k-points, 32-point q-mesh, 16,384-point fine k- and q-mesh, spin-polarised): 10 min on 16 vCPUs (Intel Xeon).", "Together these used 2.8 vCPU-hours."]}}